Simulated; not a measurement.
{"material": "amorphous Si₈₆Zr₁₄ oxynitride with 55% N", "family": "silicate glasses and oxynitrides", "design": {"base": "Si", "second": "Zr", "second_percent": 14, "third": null, "third_percent": 0, "fourth": null, "fourth_percent": 0, "nitrogen": 55}, "nominal_atomic_percent": {"N": 33.59, "O": 27.48, "Si": 33.48, "Zr": 5.45}, "method": "One cell of this glass, which learned potentials quenched from the melt and DFT then relaxed. One cell's values scatter about the glass's. Springs kept the hot anions from pairing. So fast a quench leaves more disorder than a real glass has, and the composition may really crystallise or unmix. VASP then calculated the cells in r²SCAN+rVV10 at one k-point, without spin. A cell counts as relaxed if no force is over 0.15 eV/Å. A learned potential proposes how the ions follow a strain or a field, and directions in which it slides are pinned. That can leave one cell's modulus a fifth too high. The moduli are Voigt's averages, an upper bound. Neighbours are counted within 1.32 times the cation's usual distance to its three nearest anions, and their means are over the cations. The mean bond length averages each kind of bond's median. The formation energy is from the elements' crystals and molecules, whose runs had their own cutoff and k-meshes, with no correction. The electrons' responses are plain r²SCAN's. The spectrum is of independent electrons on a finer mesh, with the empty bands raised by HSE06's shift. Tauc's line is fitted where α is 30,000 to 200,000 per cm, and no gap is given where it ends well below the cells' lowest transitions. The index is at 633 nm, from ε∞ in a finite field, with that spectrum's dispersion.", "check_against_measurements": {"summary": "Against measurements on dense films and bulk glasses of oxides and oxynitrides, this method's mean error, and its root-mean-square error in a change, were: density 1% low and 5% (45 cases); Young's modulus 18% low and 21% (29 cases); index 1% high and 3% (34 cases); dielectric constant κ 3% low and 37% (76 cases); Tauc gap 13% low and 23% (31 cases, and 1 with no value). Over amorphous materials of all sorts, they were 1% high and 2% for 50 bond lengths, and 1% high and 13% for 53 coordination numbers. No formation energy or thermal conductivity was compared.", "properties": {"density": {"bar": "met", "least_change_taken_as_resolved": "12%"}, "Young's modulus": {"bar": "missed, with an error in a change of 21% (23% among films), against a bar of 11% and 64% for predicting no change", "least_change_taken_as_resolved": "26%"}, "refractive index": {"bar": "missed, with an error in a change of 4.1% among films, against a bar of 3.5% and 19% for predicting no change", "least_change_taken_as_resolved": "7%"}, "dielectric constant κ": {"bar": "missed, with an error in a change of 37% (45% among films), against a bar of 15% and 90% for predicting no change", "least_change_taken_as_resolved": "57%"}, "Tauc gap": {"bar": "missed, with an error in a change of 23%, against a bar of 9% and 39% for predicting no change", "least_change_taken_as_resolved": "26%"}, "mean bond length": {"bar": "missed, with an error in a change of 2.7% among films, against a bar of 2% and 22% for predicting no change", "least_change_taken_as_resolved": "4%"}, "mean coordination number": {"bar": "missed, with an error in a change of 13% (15% among films), against a bar of 10% and 69% for predicting no change", "least_change_taken_as_resolved": "17%"}}}, "atoms_in_the_cell": {"N": 34, "O": 27, "Si": 33, "Zr": 6}, "density_g_per_cm3": 3.159, "youngs_modulus_gpa": 151.954, "mean_coordination": 4.282, "mean_bond_length_angstrom": 1.799, "formation_energy_ev_per_atom": -1.887, "bulk_modulus_gpa": 118.303, "shear_modulus_gpa": 59.084, "failures": [], "structure_from_the_learned_potential": {"cubic_cell_side_angstrom": 10.812, "positions_angstrom": {"N": [[2.944, 4.914, 2.194], [8.982, 7.453, 9.736], [9.7, 2.79, 3.691], [6.514, 1.99, 10.18], [7.337, 8.717, 4.407], [4.524, 8.597, 5.622], [1.385, 4.576, 7.977], [0.778, 0.712, 4.199], [6.601, 3.174, 5.388], [7.725, 4.811, 9.658], [4.757, 9.556, 0.405], [5.742, 4.483, 0.49], [10.122, 9.15, 3.694], [5.522, 5.059, 7.213], [1.512, 4.095, 4.7], [8.552, 9.297, 1.252], [0.789, 7.391, 8.021], [10.11, 3.123, 9.049], [8.357, 0.851, 8.17], [5.988, 10.806, 5.535], [6.123, 7.241, 9.778], [6.96, 4.715, 3.188], [3.113, 6.16, 6.554], [0.353, 10.751, 1.627], [5.635, 1.078, 8.038], [5.317, 9.342, 3.01], [1.693, 3.452, 10.684], [4.374, 9.41, 8.726], [0.352, 10.238, 6.907], [9.505, 5.617, 7.77], [9.768, 7.735, 5.976], [3.098, 6.599, 4.028], [9.757, 5.134, 4.736], [3.648, 1.123, 10.12]], "O": [[0.373, 4.353, 2.257], [3.155, 6.209, 9.217], [2.001, 2.134, 8.375], [6.924, 9.921, 9.646], [0.109, 5.607, 10.025], [3.349, 3.364, 6.601], [8.523, 6.938, 3.42], [10.024, 10.132, 9.826], [7.686, 5.744, 5.731], [8.925, 0.547, 2.934], [1.982, 2.203, 2.164], [9.036, 0.926, 5.507], [5.882, 2.395, 2.956], [3.147, 8.007, 1.781], [1.798, 8.326, 5.737], [0.703, 2.048, 6.455], [4.379, 4.408, 4.589], [2.943, 10.588, 2.428], [5.241, 6.568, 2.216], [7.944, 3.535, 7.382], [4.427, 3.481, 9.166], [7.519, 6.448, 1.086], [2.166, 9.656, 10.395], [2.811, 0.428, 6.068], [0.143, 8.515, 0.388], [0.889, 0.901, 10.122], [8.239, 3.212, 0.955]], "Si": [[0.032, 4.076, 3.879], [7.039, 3.533, 10.7], [6.877, 4.403, 6.506], [0.457, 8.521, 6.658], [4.011, 9.426, 1.951], [6.318, 5.447, 1.696], [5.622, 8.891, 9.814], [9.926, 1.189, 4.199], [0.681, 10.12, 0.046], [7.001, 0.664, 9.114], [7.612, 6.51, 10.186], [4.953, 1.988, 9.354], [9.432, 8.796, 10.693], [1.75, 3.745, 1.582], [3.209, 7.534, 5.459], [1.565, 0.655, 2.623], [3.637, 10.192, 10.065], [9.461, 6.072, 6.168], [5.781, 3.59, 4.01], [9.778, 9.966, 2.329], [1.811, 3.162, 7.094], [1.222, 0.511, 5.868], [8.999, 8.321, 4.503], [10.307, 6.657, 8.925], [2.719, 4.921, 3.943], [2.095, 6.162, 7.95], [4.107, 4.769, 6.35], [8.913, 4.185, 8.531], [3.546, 6.588, 2.397], [0.628, 4.138, 9.492], [2.155, 1.939, 9.969], [8.211, 5.505, 4.084], [5.76, 9.351, 4.667]], "Zr": [[7.021, 8.338, 2.372], [4.942, 5.412, 9.342], [10.335, 0.93, 8.355], [7.24, 1.315, 6.377], [7.955, 2.384, 2.648], [4.416, 10.398, 6.86]]}}, "structure_relaxed_by_dft": {"cubic_cell_side_angstrom": 10.779, "positions_angstrom": {"N": [[2.943, 4.899, 2.189], [8.94, 7.436, 9.687], [9.658, 2.783, 3.67], [6.508, 1.963, 10.18], [7.323, 8.709, 4.391], [4.515, 8.583, 5.601], [1.376, 4.576, 7.942], [0.782, 0.717, 4.174], [6.568, 3.17, 5.379], [7.694, 4.791, 9.631], [4.737, 9.52, 0.392], [5.721, 4.454, 0.506], [10.117, 9.111, 3.684], [5.505, 5.045, 7.218], [1.51, 4.065, 4.709], [8.515, 9.273, 1.242], [0.788, 7.385, 7.997], [10.08, 3.117, 9.032], [8.352, 0.838, 8.15], [5.968, 0.008, 5.525], [6.095, 7.201, 9.769], [6.927, 4.701, 3.19], [3.099, 6.147, 6.534], [0.355, 10.717, 1.61], [5.638, 1.061, 8.027], [5.314, 9.313, 2.995], [1.701, 3.451, 10.643], [4.367, 9.359, 8.685], [0.364, 10.217, 6.885], [9.476, 5.599, 7.756], [9.739, 7.717, 5.971], [3.102, 6.583, 4.015], [9.722, 5.114, 4.727], [3.632, 1.101, 10.07]], "O": [[0.379, 4.345, 2.253], [3.127, 6.197, 9.216], [1.957, 2.14, 8.334], [6.915, 9.863, 9.624], [0.119, 5.602, 10.004], [3.35, 3.345, 6.594], [8.485, 6.919, 3.412], [9.993, 10.102, 9.775], [7.657, 5.729, 5.728], [8.904, 0.533, 2.916], [1.993, 2.197, 2.149], [8.998, 0.915, 5.485], [5.845, 2.38, 2.936], [3.126, 7.986, 1.757], [1.795, 8.313, 5.711], [0.665, 2.047, 6.426], [4.355, 4.389, 4.584], [2.944, 10.563, 2.407], [5.232, 6.566, 2.199], [7.924, 3.513, 7.358], [4.415, 3.458, 9.157], [7.509, 6.42, 1.088], [2.141, 9.601, 10.311], [2.806, 0.476, 6.041], [0.123, 8.485, 0.389], [0.889, 0.901, 10.091], [8.232, 3.219, 0.965]], "Si": [[0.028, 4.059, 3.87], [7.019, 3.516, 10.678], [6.849, 4.391, 6.499], [0.455, 8.506, 6.634], [4.008, 9.401, 1.94], [6.301, 5.424, 1.699], [5.602, 8.847, 9.783], [9.899, 1.189, 4.185], [0.675, 10.082, 0.033], [7.002, 0.644, 9.102], [7.589, 6.481, 10.152], [4.95, 1.964, 9.337], [9.383, 8.776, 10.643], [1.752, 3.735, 1.569], [3.204, 7.519, 5.441], [1.562, 0.657, 2.604], [3.615, 10.138, 10.014], [9.435, 6.054, 6.16], [5.753, 3.57, 3.999], [9.759, 9.915, 2.315], [1.785, 3.173, 7.033], [1.218, 0.517, 5.837], [8.983, 8.307, 4.499], [10.278, 6.649, 8.902], [2.708, 4.909, 3.936], [2.084, 6.156, 7.931], [4.096, 4.756, 6.352], [8.884, 4.169, 8.513], [3.529, 6.573, 2.384], [0.629, 4.133, 9.461], [2.156, 1.939, 9.924], [8.18, 5.487, 4.079], [5.751, 9.335, 4.655]], "Zr": [[7.008, 8.292, 2.365], [4.906, 5.394, 9.341], [10.325, 0.95, 8.329], [7.223, 1.321, 6.366], [7.916, 2.332, 2.619], [4.389, 10.374, 6.838]]}}, "run_times": ["melt and quench on the learned potential PET-MAD-S 1.6 (with VASP's single points, to correct its pressure), 6 runs (95 to 103 atoms): 3,939 to 8,900 s each on 4 vCPUs (AMD EPYC).", "r²SCAN+rVV10 relaxation in VASP, 6 runs (95 to 103 atoms): 212 to 352 s each on 16 vCPUs (AMD EPYC, Intel Xeon).", "r²SCAN response to a field in VASP, 4 runs (95 to 103 atoms): 638 to 1,887 s each on 16 vCPUs (AMD EPYC, Intel Xeon).", "r²SCAN+rVV10 force constants in VASP, 4 runs (95 to 103 atoms): 475 to 745 s each on 16 vCPUs (AMD EPYC).", "r²SCAN+rVV10 elastic constants in VASP, 6 runs (95 to 103 atoms): 523 to 761 s each on 16 vCPUs (AMD EPYC, Intel Xeon).", "HSE06 levels in VASP, 4 runs (95 to 103 atoms): 123 to 251 s each on 16 vCPUs (AMD EPYC).", "r²SCAN optical spectrum in VASP, 4 runs (95 to 103 atoms): 387 to 745 s each on 16 vCPUs (AMD EPYC, Intel Xeon)."]}